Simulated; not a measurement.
{"formula": "ZrO2", "space_group": "P4_2/nmc", "property": "point defect", "of": {"defect": "interstitial P"}, "method": {"name": "DD-RSH-CAM supercell at one k-point, with the atoms relaxed from where r²SCAN left them after a search in PBEsol, and corrected for its size", "program": "VASP 6.6.1, with our DFT code for the band gap and the permittivities, and pydefect 0.10.1 for the correction", "known_error": "This sort of defect wasn't checked systematically, but donors' levels deeper than 0.1 eV were 0.4 eV from measured ones on average, and anion vacancies' 0.2 eV; those tests had no relaxation in the hybrid. This method failed a later check on impurities of many sorts, though it would have passed without the cases in Ge. It missed 6 of 24 measured levels, and we allowed at most a fifth. With each missed one put at a band edge, it was off by 19% of the gap on average, and a guess of mid-gap by 28%. That leaves out 82 more, which it hadn't settled or hadn't been run for. Of the 17 in hosts other than Ge it missed 3, and was off by 14%, against that guess's 25%."}, "notes": ["Charges from +5 to −3 were calculated, in a supercell of 60 atoms whose images lie 9.6 Å apart. There, at one mean-value k-point, away from Γ, VASP relaxed 30 defect structures with PBEsol, and then, with r²SCAN, the best at each charge that the defect held. A relaxation stops, often at its first step in the second functional, once it is predicted to gain under 4 meV more in the first or 8 meV in the second, and that gain is counted. One that runs out of steps may have up to 50 meV left. The size correction (after Kumagai and Oba) uses a static permittivity of 18 to 75 by axis.", "Each charge's spin was chosen at a k-point that splits degenerate levels, and in PBEsol unless another came close there, so a higher one may be the true one. Only its likeliest places were calculated, so a lower one may have been missed. Only the nearest neighbours are listed, so longer bonds may be left out.", "The remaining notes are on the crystal's structure and ground state.", "The gap in r²SCAN is typically 20 to 30% too narrow, by our tests."], "caution": "Some of these results are doubtful; see the notes after them.", "values": {"stable_charges": null, "transition_levels": null}, "structure": {"origin_choice": 2, "cell": {"a": 3.601, "c": 5.228}, "sites": [["Zr", "2a", 0.75, 0.25, 0.75], ["O", "4d", 0.25, 0.25, 0.0532]], "relaxed_in": "r²SCAN", "starting_structure": "a calculated one from the Materials Project"}, "ground_state": {"method": "r²SCAN", "program": "our DFT code", "energy_above_hull_meV_per_atom": 27, "magnetic_order": "none"}, "notes_on_the_results": {"notes": ["The defect's levels aren't settled, since at a charge of +2 the whole cell rearranged. Started from the same rearrangement, the perfect supercell gains nothing that matters in PBEsol, so the rearrangement is the defect's own, and reaches too far for this cell. The study goes on without counting those runs of the defect, so none of the numbers below is settled.", "VASP then relaxed the perfect cell and eleven of the defect's structures in DD-RSH-CAM, on the same lattice. The perfect cell's atoms moved by up to 0.02 Å, which gained 0.04 eV, and the defect's structures were given the same moves beforehand. The valence-band top is the perfect cell's highest level, moved by r²SCAN's step from its k-point to the true top. The gap of 6.66 eV is DD-RSH-CAM's by our DFT code on r²SCAN's structure, plus the 0.04 eV by which relaxing widened it at the cell's k-point. DD-RSH-CAM's share of exact exchange falls from 100% at short range to 20% at long range, which is the inverse of the crystal's electronic permittivity, and is half way between at 0.3 Å. Where a band edge is made of d levels whose shell isn't full, DD-RSH-CAM's gap can be far too wide: by 1 to 3 eV in the monoxides from MnO to NiO (Liu et al., 2020, J. Phys.: Condens. Matter 32, 015502). In our tests it is 0.7 eV too wide in TiO₂, whose shell is empty, and in LiCoO₂, whose cobalt has no moment, it is 6.5 eV where HSE06 gives 4.2.", "As the Fermi level rises through the gap, the defect's charge goes from +5 to +3, then −1, then −3. (+5/+3) lies 4.27 eV above the valence-band top and 2.39 eV below the conduction-band bottom. It takes more than one electron at once (negative U), and there the charge +4 lies 1.96 eV higher. (+3/−1) lies 4.75 eV above the valence-band top and 1.91 eV below the conduction-band bottom. It takes more than one electron at once (negative U), and there the charge +2 lies 0.50 eV higher, +1 lies 0.48 eV higher and 0 lies 1.06 eV higher. (−1/−3) lies 4.79 eV above the valence-band top and 1.87 eV below the conduction-band bottom. It takes more than one electron at once (negative U), and there the charge −2 lies 0.37 eV higher.", "Counting from the valence-band top, the study from r²SCAN's energies, in HSE06's gap of 5.7 eV, has (+5/+3) at 3.48 eV; (+3/−1) at 4.06 eV; (−1/−3) at 4.21 eV. That puts (+5/+3) 2.22 eV, (+3/−1) 1.65 eV and (−1/−3) 1.49 eV below HSE06's conduction-band bottom.", "At a charge of −3, it has 5 Zr at 2.44 to 2.76 Å and 8 O at 2.49 to 2.97 Å, and one O atom has moved 1.2 Å away from it. At a charge of −1, it has 1 O at 1.70 Å, and 2 O atoms have moved 0.9 to 1.1 Å away from it. At a charge of +3, it has 3 O at 1.55 to 1.60 Å, and one Zr atom has moved 1.6 Å away from it. At a charge of +5, it has 4 O at 1.53 Å.", "The defect's own relaxation in DD-RSH-CAM gained 0.05 eV at +5, 0.09 eV at +4, 0.09 eV at +3, 0.12 eV at +2, 0.07 eV at +1, 0.08 eV at 0, 0.10 eV at −1, 0.08 eV at −2 and 0.10 eV at −3.", "At a charge of −3 the defect can capture a hole from the valence-band top, which frees 4.42 eV. Its luminescence isn't settled, since its levels aren't, so these numbers are only for information. The atoms then move, by 3.2 amu^½ Å in mass-weighted distance, and give 1.39 eV to phonons, so the emission peaks at 3.03 eV. Of that relaxation, 0.40 eV is the correction for the cell's size, mostly for the ions' polarisation beyond it. The motion and its forces are only those within the cell. By the forces that set off that motion, the phonons' mean energy is 46 meV, and so the Huang–Rhys factor is 30. That makes the band 0.59 eV wide at half its height in the cold, and 0.70 eV at 300 K. The two states' parabolas cross 1.7 eV up, which is the classical barrier to capture without light. Any error in DD-RSH-CAM's gap passes into these energies. This capture is at the level (−2/−3), 4.42 eV above the valence-band top and 2.24 eV below the conduction-band bottom. That isn't among the levels above, since the state at a charge of −2 misses being stable by 0.37 eV where it comes nearest. In that state, with one unpaired electron and 50% of the atoms' spin on one O and one P, it has 1 O at 1.97 Å, and one O atom has moved 1.0 Å away from it.", "At a charge of +2 and −1 at least one starting structure didn't settle, or rearranged the whole cell, and is left out. At a charge of +5 the correction for the cell's size is 2.4 eV. It takes the charge as a point, and hasn't been tested here at so high a charge, so what rests on that state is less sure than usual.", "These further numbers aren't settled. Another state at a charge of +2 isn't counted, since the whole cell rearranged before the hybrid's own relaxation. If it is counted, then by DD-RSH-CAM's own states, at +5, +4, +3, +2, +1, 0, −1, −2 and −3, the uncounted state at a charge of +2 misses being stable by 0.61 eV.", "No functional gave this defect settled charges or levels, so there are none to compare.", "Across a series of dopants between the atoms in this crystal, r²SCAN, HSE06 and DD-RSH-CAM mostly agree on the trend of the levels that all three give as values. Among 11 dopants, 33 pairs of those levels have the same charges and lie at least 5% of the gap apart in some functional, and all three put 28 of these pairs in the same order. That leaves out any level that one of them doesn't settle, on which they may agree less. On whether a dopant can turn positive, negative, both or neither anywhere in the gap, they agree for 10 of the 11 whose stable charges all three give.", "The remaining notes are on the crystal's structure and ground state.", "The crystal lies 27 meV per atom above another structure of this formula, a measured one (COD 2300296) in space group P2_1/c."]}, "run_times": {"this_property": ["Our DFT code, r²SCAN DFPT permittivity and Born charges with their ground state (6 atoms, 150 k-points, further k-points of its own for the field's response): 7 s on 4 vCPUs (AMD EPYC).", "Our DFT code, RPA@r²SCAN dielectric matrix at one q-point with its ground state (6 atoms, 8 k-points, 609 empty bands, 150 eV screening cutoff): 5 s on 4 vCPUs (AMD EPYC).", "Our DFT code, DD-RSH-CAM single point (6 atoms, 72 k-points): 10 s on 16 vCPUs (AMD EPYC).", "Our DFT code, DD-RSH-CAM's screened stand-in single point with band energies (6 atoms, 72 k-points, bands at 4 k-points): 15 s on 16 vCPUs (AMD EPYC).", "Our DFT code, r²SCAN single point (6 atoms, 150 k-points): 6 s on 4 vCPUs (Intel Xeon).", "Our DFT code, HSE06 single point with band energies (6 atoms, 72 k-points, bands at 4 k-points): 11 s on 16 vCPUs (AMD EPYC).", "Our DFT code, r²SCAN single point with band energies (6 atoms, 256 k-points, bands at 4 k-points): 9 s on 4 vCPUs (Intel Xeon).", "Our DFT code, r²SCAN DFPT Γ-point phonons, permittivity and Born charges with their ground state (6 atoms, 150 k-points, further k-points of its own for the field's response): 19 s on 4 vCPUs (AMD EPYC).", "pydefect, finite-size charge corrections, 57 runs: 1 to 6 s each on 4 vCPUs (AMD EPYC), summing to 2.7 min.", "Its runs, timed or not, include those on the perfect crystal, and the semilocal search for the defect's structures."]}}